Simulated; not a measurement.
{"formula": "Li3Ce2TiSe6", "space_group": "C2/m", "property": "refractive index and optical absorption", "method": {"name": "r²SCAN by independent particles, moved to HSE06's gap, without excitons, local fields, phonons or spin–orbit coupling", "program": "dft", "known_error": "We have no test on magnets, and in our tests on 54 other crystals with direct gaps over 1.2 eV, it missed the refractive index measured below the gap by 3% on average."}, "notes": ["Spin–orbit coupling, which is left out, splits a partly filled f shell, and may change the gap and this spectrum markedly.", "HSE06 can hold up moments and open a false gap in a compound that is really a metal, as many with one d electron or a mixed valence are.", "The onsets share the error of HSE06's gap. In our tests on 44 magnetic insulators of 3d metals, HSE06 missed the measured gap, mostly an edge of absorption, by 0.7 eV on average, and was usually too wide.", "The remaining notes are on the crystal's structure and ground state.", "r²SCAN leaves the 4f electron of trivalent Ce at the Fermi level, which can make an insulator a metal. A partly filled 4f shell has several states in r²SCAN, and a calculation can end in one that is up to 0.1 eV per atom above the lowest.", "Beside the open 4f shell of trivalent Ce, Eu or Yb, the gap in r²SCAN usually opens at the 4f levels, and was 4 to 8 times too narrow in our tests on five oxides.", "r²SCAN can choose the wrong magnetic order, or give one to a crystal that really has none."], "caution": "Some of these results are doubtful; see the notes after them.", "values": {"refractive_index_at_long_wavelengths": 2.35, "electronic_permittivity": 5.5, "refractive_index_at_589_nm": 2.47, "refractive_index_at_589_nm_by_polarisation": {"at 32° from c": 2.36, "along b": 2.51, "at 43° from a": 2.54}, "birefringence_at_long_wavelengths": 0.143, "birefringence_at_589_nm": 0.185, "abbe_number": null, "onset_of_direct_absorption_at_1_per_μm_eV": 2.34, "onset_above_band_gap_eV": 0.29, "onset_of_direct_absorption_at_10_per_μm_eV": 4.11, "direct_absorption_at_589_nm_per_μm": 0, "efficiency_of_an_ideal_solar_cell_0.5_μm_thick_by_direct_absorption_percent": 10.4}, "structure": {"cell": {"a": 17.839, "b": 4.093, "c": 7.959, "beta": 100.68}, "sites": [["Li", "2a", 0, 0, 0], ["Li", "4i", 0.355, 0, 0.6874], ["Ce", "4i", 0.3347, 0, 0.1834], ["Ti", "2c", 0, 0, 0.5], ["Se", "4i", 0.1507, 0, 0.5482], ["Se", "4i", 0.1634, 0, 0.085], ["Se", "4i", 0.5008, 0, 0.7287]], "relaxed_in": "r²SCAN", "starting_structure": "a calculated one from the Alexandria database"}, "ground_state": {"method": "r²SCAN", "program": "dft", "energy_above_hull_meV_per_atom": 41, "magnetic_order": "antiferromagnetic"}, "notes_on_the_results": {"notes": ["Every transition is moved up by 1.93 eV, which makes the least direct gap 2.32 eV, as in HSE06. The band gap in HSE06 is 2.05 eV, and without phonons nothing is absorbed between the two.", "The transition across r²SCAN's least direct gap is forbidden or nearly so: its Kane energy 2|p|²/m is under 0.01 eV. No transition at that point up to 3.0 eV higher has a mean Kane energy of 1 eV.", "Some polarisation reaches 1 per μm at 2.32 eV, and at 2.55 eV all of them do, a spread of 0.23 eV. The first polarisation lies at 31° from c and the last at 35° from a, 35° apart. In between, the strongest absorption falls back to 1.3 per μm, at 2.52 eV.", "Up to 9 eV, the mean ε₂, smoothed by 0.1 eV, has peaks of 0.48 at 2.9 eV, 7.2 at 5.9 eV and 9.0 at 8.4 eV.", "The mean index rises by 0.1343 from 656 to 486 nm, for an Abbe number of 11.0, which doesn't count, since the crystal absorbs at or near those wavelengths.", "Sunlight (AM1.5G) offers 13.4 mA/cm² above the band gap of 2.05 eV, of which a film 500 nm thick on a mirror, with no reflection at its front, absorbs 6.5 by direct transitions. With only the radiative loss of a perfect absorber with that gap, a film's efficiency would be 10.4%. That is as uncertain as the absorption near the edge.", "The shift exceeds the gap that it corrects, so the strength of the absorption near the edge is uncertain. Where that absorption is strong, the index is uncertain too, even at long wavelengths. In a magnet one shift for all transitions is crude, and those within an ion's own shell, which colour many such crystals, are missing. r²SCAN misplaces the f levels of Ce, so the transitions from or to them are unreliable.", "The remaining notes are on the crystal's structure and ground state.", "Against the structure on which the magnetic orders were first compared, the lowest one's relaxation strains the crystal by up to 1.1% and shifts atoms by up to 0.12 Å."]}, "run_times": {"this_property": ["HSE06 single point with band energies (24 atoms, 15 k-points, bands at 5 k-points, spin-polarised): 59 min on 16 vCPUs (Intel Xeon).", "HSE06 single point with band energies (24 atoms, 15 k-points, bands at 5 k-points, spin-polarised): 16 min on 32 vCPUs (Intel Xeon).", "PBEsol+U single point, 2 runs (24 atoms, 12 k-points, spin-polarised): 83 s to 2.6 min each on 4 vCPUs (Intel Xeon).", "PBEsol+U search for the lowest filling of the orbitals (24 atoms, 12 k-points, spin-polarised, light settings): 6.8 min on 16 vCPUs (Intel Xeon).", "r²SCAN single point with independent-particle optics, 2 runs (24 atoms, 192 k-points, spin-polarised): 1.9 min (1 k-point for the optics, 88 empty bands) and 66 min (163 empty bands, k·p interpolation between the k-points) on 16 vCPUs (AMD EPYC).", "Together these used 45 vCPU-hours."]}}